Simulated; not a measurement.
{"formula": "Pt2As2O7", "space_group": "Fd-3m", "property": "spin–orbit splittings at the band edges", "method": {"name": "r²SCAN with spin–orbit coupling", "program": "dft", "known_error": "In our tests on 11 semiconductors with no atom heavier than tellurium, r²SCAN's split-off energies were typically 5% under the measured ones (in Carrier and Wei, arXiv:cond-mat/0403409), while its gaps are usually too narrow, and its spin splittings have had only one test against measurement (Sakano et al., arXiv:1205.3005)."}, "notes": ["The bands, and so the gap, were made self-consistent with spin–orbit coupling, with no atom moved.", "The crystal has an inversion, which with time reversal keeps every level twofold, so no band's spins are split.", "The remaining notes are on the crystal's structure and ground state.", "In our tests on compounds of Rh, Ir, Pd, Pt or Au with oxygen or a halogen, the gap in r²SCAN was typically 30 to 50% narrower than HSE06's, which may itself be too wide.", "With spin–orbit coupling a gap in r²SCAN is usually too narrow, so it needn't be nearer the real one than the gap without."], "structure": {"origin_choice": 2, "cell": {"a": 9.995}, "sites": [["Pt", "16c", 0, 0, 0], ["As", "16d", 0.5, 0.5, 0.5], ["O", "8b", 0.375, 0.375, 0.375], ["O", "48f", 0.3411, 0.125, 0.125]], "relaxed_in": "r²SCAN", "starting_structure": "a guess, made by putting other elements into another crystal's structure, and relaxing or resizing it with learned potentials"}, "values": {"r²SCAN_gap_without_the_coupling_eV": 1.17, "r²SCAN_gap_with_the_coupling_eV": 0.97, "valence_top_at": "Γ", "conduction_bottom_at": "L", "valence_split_off_energy_eV": 0.35, "valence_spin_splitting_meV": 0, "valence_spin_splitting_coefficient_α_eV_Å": 0, "conduction_spin_splitting_meV": 0, "conduction_spin_splitting_coefficient_α_eV_Å": 0}, "ground_state": {"method": "r²SCAN", "program": "dft", "energy_above_hull_meV_per_atom": 286, "magnetic_order": "none"}, "notes_on_the_results": {"notes": ["Without the coupling, the valence edge at Γ is a threefold level. With it, the edge there is twofold, counting spins, and a fourfold level lies 348 meV lower, which is the split-off energy. The coupling has the reverse of its sign in p orbitals, so papers often give this energy a minus sign.", "Without the coupling, the conduction edge isn't a threefold level that lies clear of the other bands, so it gets no split-off energy."]}, "run_times": {"this_property": ["r²SCAN+SOC single point with band energies (22 atoms, 4×4×4 k-mesh, with a search for the band edges over many further k-points): 13 s on 16 vCPUs (AMD EPYC)."]}}